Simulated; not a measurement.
{"formula": "As2Se2S", "space_group": "C2/m", "property": "point defect", "of": {"defect": "F on Se's site", "site": ["Se", "4i", 0.4758, 0, 0.7204]}, "method": {"name": "r²SCAN+rVV10 supercell at one k-point, searched from several starting structures in PBEsol, corrected for its size, and set against HSE06's band edges", "program": "VASP 6.6.1, with our DFT code for the band edges and the permittivity, and pydefect 0.10.1 for the correction", "known_error": "Twenty donors' levels were 0.15 eV from measured ones on average, but the seven deeper than 0.1 eV were 0.4 off and the worst 1.4; formation energies were 0.5 eV off for Schottky and Frenkel pairs, nearly all in halides, and a like calculation of neutral oxygen vacancies was 0.8 eV off."}, "notes": ["Charges from +1 to −1 were calculated, in a supercell of 50 atoms whose images lie 9.5 Å apart. There, at one mean-value k-point, away from Γ, VASP relaxed 13 defect structures with PBEsol, and then, with r²SCAN+rVV10, the best at each charge that the defect held. A relaxation stops, often at its first step in the second functional, once it is predicted to gain under 4 meV more in the first or 8 meV in the second, and that gain is counted. One that runs out of steps may have up to 50 meV left. The size correction (after Kumagai and Oba) uses a static permittivity of 11 to 180 by axis. Of two sites it is on the one that is lowest at a charge of +1, by 0.11 eV in PBEsol. Its other charges were started only there, and on another site its levels may differ.", "F₂ is taken as no richer than at 1000 K and 1 bar, and all else is at 0 K.", "Only the nearest neighbours are listed, so longer bonds may be left out."], "caution": "Some of these results are doubtful; see the notes after them.", "values": {"host_band_gap_eV": 1.11, "stable_charges": [1, -1], "transition_levels": [{"charges": "+1/-1", "above_valence_band_eV": 0.61, "below_conduction_band_eV": 0.5}], "formation_energy_with_fermi_level_at_valence_band_top_eV": {"+1": 0.22, "0": 1.02, "-1": 1.44}, "formation_energy_with_fermi_level_in_mid_gap_eV": 0.77, "growth_for_these_energies": {"favours_the_defect": "most", "chemical_potentials_from_elements_at_0_K_eV": {"F": -3.05, "Se": -0.2}, "in_equilibrium_with": ["the phases into which the crystal would decompose, in its place", "solid As₂Se₃ from the Materials Project", "solid As₂SeS₂ from our own calculations", "solid AsF₃ from the Materials Project", "solid As₄S₄ from the Materials Project"]}, "capture_of_a_carrier": {"charge_before": 0, "captures": "electron", "zero_phonon_line_eV": 0.69, "relaxation_energy_eV": 0.56, "mean_phonon_energy_meV": 10, "huang_rhys_factor": 56.6, "classical_barrier_to_nonradiative_capture_eV": 0.01, "emission_peak_if_radiative_eV": null, "emission_width_at_300_K_eV": null}}, "structure": {"cell": {"a": 13.73, "b": 3.672, "c": 9.455, "beta": 95.85}, "sites": [["As", "4i", 0.1076, 0, 0.4223], ["As", "4i", 0.2938, 0, 0.8689], ["Se", "4i", 0.2672, 0, 0.3302], ["Se", "4i", 0.4758, 0, 0.7204], ["S", "4i", 0.1431, 0, 0.9568]], "relaxed_in": "r²SCAN+rVV10", "starting_structure": "a calculated one, made by putting other elements into a structure from the Materials Project or the Crystallography Open Database and relaxing it with the learned potential PET-OMat"}, "ground_state": {"method": "r²SCAN+rVV10", "program": "our DFT code", "energy_above_hull_meV_per_atom": 36, "magnetic_order": "none"}, "notes_on_the_results": {"notes": ["Aligned by the mean electrostatic potential, HSE06's valence-band top lies 0.15 eV below r²SCAN+rVV10's, and its conduction-band bottom 0.18 eV above r²SCAN+rVV10's, whose gap is 0.77 eV with the supercell's settings. Unless it is said below, a deep level stays put while those edges move, so its depth changes by that edge's shift.", "The level (+1/−1) takes more than one electron at once (negative U), and there the charge 0 lies 0.20 eV higher.", "At a charge of +1, it has 2 As at 1.81 to 2.94 Å, where Se had 3 As at 2.49 to 2.99 Å (of which 1 As is now 3.32 Å away), and lies 0.8 Å off the site. At a charge of −1, it has 2 As at 1.80 to 3.00 Å, where Se had 3 As at 2.49 to 2.99 Å (of which 1 As is now 3.34 Å away), and lies 0.8 Å off the site.", "These energies put the crystal 36 meV per atom above its competing phases of other formulas, so it is taken as level with them, which narrows the chemical potentials' range or fixes them.", "At a charge of 0 the defect can capture an electron from the conduction-band bottom, which frees 0.69 eV. The atoms then move, by 9.5 amu^½ Å in mass-weighted distance, and give 0.56 eV to phonons, so the emission peaks at 0.14 eV. Of that relaxation, 0.11 eV is the correction for the cell's size, mostly for the ions' polarisation beyond it. The motion and its forces are only those within the cell. By the forces that set off that motion, the phonons' mean energy is 10 meV, and so the Huang–Rhys factor is 57. That makes the band 0.17 eV wide at half its height in the cold, and 0.40 eV at 300 K. The two states' parabolas cross 0.01 eV up, which is the classical barrier to capture without light. Any error in HSE06's gap passes into these energies. This capture is at the level (0/−1), 0.41 eV above the valence-band top and 0.69 eV below the conduction-band bottom. That isn't among the levels above, since the state at a charge of 0 misses being stable by 0.20 eV where it comes nearest. In that state, with one unpaired electron and 57% of the atoms' spin on one As, it has 2 As at 1.80 to 2.97 Å, where Se had 3 As at 2.49 to 2.99 Å (of which 1 As is now 3.21 Å away), and lies 0.9 Å off the site. Stiff modes rule the phonons' mean energy, so the Huang–Rhys factor is a lower bound. By these energies so much of what the capture frees goes to phonons that it would hardly give light, so its peak and width are only for information. In our tests in GaN, this method's emission peaks were 0.15 to 0.9 eV too low.", "The remaining notes are on the crystal's structure and ground state.", "Another structure of this formula, one from our own calculations in space group P1, whose strongest bonds, judged by their lengths, form layers, lies 34 meV per atom below the crystal.", "At its size, the gap in r²SCAN+rVV10 is typically 20 to 40% too narrow, by our tests, and can be under half the real one."]}, "run_times": {"this_property": ["Our DFT code, r²SCAN single point, 2 runs (10 atoms): 9 s (40 k-points) and 16 s (160 k-points) on 4 vCPUs (AMD EPYC).", "Our DFT code, r²SCAN single point with band energies (10 atoms, 108 k-points, bands at 159 k-points): 14 s on 16 vCPUs (AMD EPYC).", "Our DFT code, r²SCAN single point with band energies, 4 runs (10 atoms): from 14 s (108 k-points, bands at 20 k-points) to 19 s (96 k-points, bands at 4 k-points) on 4 vCPUs (AMD EPYC), summing to 66 s.", "Our DFT code, HSE06 single point with band energies (10 atoms, 81 k-points, bands at 10 k-points): 3.9 min on 16 vCPUs (AMD EPYC).", "Our DFT code, r²SCAN DFPT Γ-point phonons, permittivity and Born charges with their ground state (10 atoms, 108 k-points, 525-point k-mesh for the density and further k-points of its own for the field's response): 4.3 min on 16 vCPUs (AMD EPYC).", "Our DFT code, r²SCAN DFPT Γ-point phonons with their ground state (10 atoms, 432 k-points): 2.0 min on 16 vCPUs (AMD EPYC).", "pydefect, finite-size charge corrections, 13 runs: 3 to 4 s each on 4 vCPUs (AMD EPYC), summing to 49 s.", "Its runs, timed or not, include those on the perfect crystal, and any on an element, but not those behind its hull of competing phases."]}}